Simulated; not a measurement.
{"formula": "CoFe2F8", "space_group": "I-42m", "property": "relaxed structure and formation energy", "method": {"name": "r²SCAN+U (U = 2.3 eV on Co and 2.5 eV on Fe)", "program": "dft", "known_error": "On oxides and halides with a U in our tests, it missed measured formation enthalpies by 0.03 eV per atom and volumes by 1% on average. Its competing phases and elements may have used any of our builds. Put on one zero, their energies agreed within 0.13 meV per atom in nine of ten, but about one magnetic run in fifty ended in another state."}, "notes": ["The hull is built from a list of measured and predicted phases of these elements, in the same method. Most of those were relaxed by a learned potential and then loosely by DFT, which in a few left the potential's cell as it was.", "The energies of the metals with a U, and of O₂, F₂ and Cl₂, each have a shift that is fitted to measured formation enthalpies.", "In our tests on fluorides of Cr and Co, the method favoured the metal's higher valence by about 0.2 eV per metal atom, which bears on the energy above the hull.", "A label such as F1 counts that element's sites, in the structure's order.", "The formation energy is relative to Co's fitted energy, Fe's fitted energy and F₂'s fitted energy.", "Our list of phases has no other structure of this formula, so none was compared.", "Its gap is called direct or indirect in the zone of the magnetic cell, which is twice as large as the crystal's primitive cell and folds its bands.", "In our tests on five chlorides and bromides, the gap in r²SCAN with a U was up to 1.5 eV too narrow. We have tested no fluoride, whose gap may be several eV too narrow.", "r²SCAN+U can choose the wrong magnetic order, or give one to a crystal that really has none."], "caution": "Some of these results are doubtful; see the notes after them.", "values": {"formation_energy_eV_per_atom": -2.495, "energy_above_hull_meV_per_atom": 68, "band_gap_eV": 2.42, "gap_is_direct": true, "least_direct_gap_eV": 2.42, "density_g_per_cm3": 4.4, "volume_Å3_per_atom": 11.08, "magnetic_order": "antiferromagnetic", "kind_of_order_is_decided_in_this_method": true, "net_moment_μB_per_formula_unit": 0.0, "dimensions_of_bonding": 3, "is_polar": false, "nearest_neighbours_Å": {"Fe–F": 1.89, "Co–F": 1.99}, "neighbours": {"Co": "8 F (4 at 1.99 and 4 at 2.53 Å) [distorted CoF₈ triangular dodecahedron]", "Fe": "6 F (2 at 1.89, 2 at 1.95 and 2 at 2.01 Å) [FeF₆ octahedron, angles 84 to 102°]", "F1": "2 Fe at 1.95 and 2.01 Å (137° apart) and 1 Co at 2.53 Å", "F2": "1 Fe at 1.89 Å and 1 Co at 1.99 Å (Fe–F–Co 165°)"}, "shortest_distances_of_other_pairs_Å": {"Co–Fe": 3.63, "Fe–Fe": 3.68}, "lowest_mixture_of_other_formulas": [{"formula": "FeF3", "space_group": "R-3c", "share_of_atoms": 0.727, "formation_energy_eV_per_atom": -2.638, "structure_is_from": "the Materials Project"}, {"formula": "CoF2", "space_group": "P4_2/mnm", "share_of_atoms": 0.273, "formation_energy_eV_per_atom": -2.363, "structure_is_from": "the Materials Project"}], "energy_above_that_mixture_meV_per_atom": 68}, "structure": {"cell": {"a": 4.654, "c": 11.255}, "sites": [["Co", "2a", 0, 0, 0], ["Fe", "4e", 0, 0, 0.3227], ["F", "8i", 0.2052, 0.2052, 0.1904], ["F", "8i", 0.223, 0.223, 0.4289]], "relaxed_in": "r²SCAN+U (U = 2.3 eV on Co and 2.5 eV on Fe)", "before_relaxation": {"source": "a calculated one from the Open Quantum Materials Database", "space_group": "I-4", "cell": {"a": 4.637, "c": 10.746}, "sites": [["Co", "2a", 0, 0, 0], ["Fe", "4e", 0, 0, 0.3245], ["F", "8g", 0.1911, 0.2094, 0.1836], ["F", "8g", 0.2068, 0.7548, 0.5662]]}}, "notes_on_the_results": {"notes": ["DFT reaches this structure both by itself and after a learned potential has taken the relaxation's first steps. No distortion of lower symmetry was looked for, except any that an order of spins or orbitals brings, so the crystal may be unstable against one.", "The crystal's relaxation began in space group I-4 with 11 atoms in the primitive cell, and ended within 0.03 Å of the higher symmetry of space group I-42m.", "Through its 8 F, Co shares edges with 2 Fe, and corners with 8 Fe. Through its 6 F, Fe shares an edge with 1 Co, and corners with 4 Co and 4 Fe (Fe–F–Fe 137°).", "Occupations of the d shells' natural orbitals, out of 1 for each spin, with U = 2.3 eV on Co and 2.5 eV on Fe: Co, majority 1.00 × 4, 0.99 and minority 1.00 × 2, 0.08, 0.05 × 2; Fe, majority 0.99 × 5 and minority 0.20, 0.19, 0.09, 0.08 × 2.", "The electrons with a U may settle in several states, and this is the lowest that a search found in this cell."]}, "run_times": {"relaxation_and_ground_state": ["The learned potential PET-OMat, first guess at the structure, which DFT may not use (11 atoms): 8 s on 4 vCPUs (Intel Xeon).", "r²SCAN+U single point, 20 runs (spin-polarised): from 10 s (11 atoms, 75 k-points, light settings) to 38 s (11 atoms, 400 k-points) on 4 vCPUs (AMD EPYC), summing to 5.8 min.", "r²SCAN+U single point (22 atoms, 192 k-points, spin-polarised): 18 s on 16 vCPUs (AMD EPYC).", "r²SCAN+U search for the lowest filling of the orbitals, 3 runs (spin-polarised, light settings): from 13 s (22 atoms, 16 k-points) to 90 s (11 atoms, 32 k-points) on 4 vCPUs (AMD EPYC), summing to 3.1 min.", "r²SCAN+U relaxation, 2 runs (11 atoms, 75 k-points, spin-polarised): 21 s (6 steps) and 24 s (7 steps) on 4 vCPUs (AMD EPYC).", "r²SCAN+U relaxation (22 atoms, 36 k-points, spin-polarised, 7 steps): 14 s on 16 vCPUs (AMD EPYC).", "r²SCAN+U single point (11 atoms, 75 k-points, light settings): 13 s on 4 vCPUs (AMD EPYC).", "r²SCAN+U single point with band energies, 2 runs (22 atoms, 192 k-points, spin-polarised): 19 s (bands at 26 k-points) and 20 s (bands at 41 k-points) on 16 vCPUs (AMD EPYC).", "Together these used 59 vCPU-minutes."]}}